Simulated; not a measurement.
{"formula": "Ni3Sn(PO4)4", "space_group": "Pm", "property": "Bader charges", "method": {"name": "r²SCAN+U (U = 2.4 eV on Ni), with Bader's analysis of the density", "program": "our DFT code", "known_error": "In our tests on over 100 crystals, our DFT code's and VASP's mean charges of an element differed by 0.01 e in the median, and by about 0.3 e at most, in perchlorates, where our DFT code's match a calculation with all the electrons."}, "notes": ["Sites are numbered by element in the order of the structure's list, and are given only where an element's atoms differ by 0.05 e or more.", "A Bader charge is not an oxidation state: in a salt it's usually smaller, and in an alloy it also counts how the atoms share the space.", "Our own script averages the atoms' charges, and gives any maximum of the density on a bond between two like atoms of a non-metal or metalloid to those atoms.", "Electrons between the atoms, as in an electride, count as an atom's unless the density has a maximum there.", "The values leave out spin–orbit coupling.", "The remaining notes are on the crystal's structure and ground state.", "r²SCAN+U can choose the wrong magnetic order, or give one to a crystal that really has none."], "caution": "The crystal's structure or ground state is in some doubt; see the notes after the results.", "values": {"mean_charges_e": {"Ni": 1.51, "Sn": 2.69, "P": 3.87, "O": -1.42}, "charges_of_unlike_sites_e": {"Ni1": 1.54, "Ni2": 1.47, "Ni3": 1.54, "O1": -1.49, "O2": -1.33, "O3": -1.39, "O4": -1.41, "O5": -1.45, "O6": -1.42, "O7": -1.49, "O8": -1.39, "O9": -1.46, "O10": -1.38, "O11": -1.46, "O12": -1.36}, "mean_basin_volumes_Å3": {"Ni": 8.5, "Sn": 9.8, "P": 2.8, "O": 13.7}}, "structure": {"cell": {"a": 4.767, "b": 5.743, "c": 9.725, "beta": 90.31}, "sites": [["Ni", "1a", 0, 0, 0], ["Ni", "1a", 0.3618, 0, 0.5012], ["Ni", "1b", 0.5039, 0.5, 0.9535], ["Sn", "1b", 0.8695, 0.5, 0.4491], ["P", "1a", 0.5467, 0, 0.821], ["P", "1a", 0.8175, 0, 0.3088], ["P", "1b", 0.0533, 0.5, 0.128], ["P", "1b", 0.3084, 0.5, 0.6439], ["O", "1a", 0.1265, 0, 0.3377], ["O", "1a", 0.2291, 0, 0.8401], ["O", "1a", 0.5964, 0, 0.6673], ["O", "1a", 0.7536, 0, 0.1565], ["O", "1b", 0.1179, 0.5, 0.2836], ["O", "1b", 0.259, 0.5, 0.7964], ["O", "1b", 0.6211, 0.5, 0.6141], ["O", "1b", 0.7356, 0.5, 0.1135], ["O", "2c", 0.1549, 0.2939, 0.5673], ["O", "2c", 0.2024, 0.2906, 0.0587], ["O", "2c", 0.6629, 0.2084, 0.3838], ["O", "2c", 0.6989, 0.2084, 0.893]], "relaxed_in": "r²SCAN+U (U = 2.4 eV on Ni)", "starting_structure": "a calculated one from the Alexandria database"}, "ground_state": {"method": "r²SCAN+U", "program": "our DFT code", "energy_above_hull_meV_per_atom": 98, "magnetic_order": "ferromagnetic", "kind_of_order_is_decided_in_this_method": false}, "notes_on_the_results": {"notes": ["The remaining notes are on the crystal's structure and ground state.", "The magnetic order is undecided, since the lowest states are too close to rank with confidence.", "The ground state's Fermi level lies about 0.5 eV below a gap of about 2.4 eV, with 2 holes between them for every 24 atoms.", "The crystal comes out as a metal with its U, which suits insulators: a U favours moments, and an order of charges or orbitals that would open a gap can be missed."]}, "run_times": {"this_property": ["Our DFT code, r²SCAN+U single point with Bader charges (24 atoms, 384 k-points, spin-polarised): 3.6 min on 16 vCPUs (AMD EPYC)."]}}